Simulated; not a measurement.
{"formula": "Zr5Sn3Se", "space_group": "P6_3/mcm", "property": "surface energy and work function", "of": {"face": "(1 0 -1 0)", "terminations": ["Zr, with Zr at 0.53 Å and Sn at 1.00 Å beneath it as cut", "ZrSnSe, with Zr at 1.96 Å beneath it as cut"]}, "method": {"name": "r²SCAN on a slab", "program": "dft", "known_error": "In our r²SCAN tests, work functions were 0.2 eV too low on average and up to 0.7 (37 faces of 16 crystals), and five elements' mean surface energies within 21% of measurement; compounds' are untested."}, "notes": ["The surface stress is rough: in our test on one face of a metal, it went from 0.8 to 1.9 N/m with the mesh and the thickness.", "The cut breaks 15.3 Zr–Sn (3.01 to 3.05 Å), 15.3 Zr–Zr (3.56 to 3.78 Å) and 7.7 Zr–Se (2.72 Å) bonds per nm², for the two new faces together.", "The slab's two sides differ, so its energy and stress are their means, and any pair of numbers is in the order of the terminations.", "The slab is bare and stoichiometric. A learned potential (PET-OMat) chose its cut and starting positions, from which r²SCAN relaxed it, with its middle held. A reconstruction may have been missed, and no other thickness was tried.", "The values leave out spin–orbit coupling."], "structure": {"cell": {"a": 8.62, "c": 6.056}, "sites": [["Zr", "4d", "1/3", "2/3", 0], ["Zr", "6g", 0.2626, 0, 0.25], ["Sn", "6g", 0.6038, 0, 0.25], ["Se", "2b", 0, 0, 0]], "relaxed_in": "r²SCAN", "starting_structure": "a calculated one from the Materials Project", "slab": {"atoms": 36, "thickness_A": 14.9, "surface_cell": {"a": 6.06, "b": 8.62, "gamma": 90.0}}}, "values": {"mean_surface_energy_J_per_m2": 1.59, "work_function_eV": [3.54, 4.16], "mean_tensile_surface_stress_averaged_over_directions_N_per_m": 1.1, "outer_atoms_move_out_from_slab_middle_A": [{"Zr": -0.24}, {"Zr": -0.18, "Sn": -0.03, "Se": 0.22}]}, "ground_state": {"method": "r²SCAN", "program": "dft", "energy_above_hull_meV_per_atom": 0, "magnetic_order": "none"}, "run_times": {"this_property": ["The learned potential PET-OMat, first guess at the structure, which DFT may not use (18 atoms): 9 s on 4 vCPUs (Intel Xeon).", "The learned potential PET-OMat, screening and relaxations of candidate slabs, 4 runs: from 59 s (at most 152 atoms, 1 face) to 3.4 min (at most 112 atoms, 11 faces) on 16 vCPUs (AMD EPYC), summing to 7.2 min.", "r²SCAN relaxation in a fixed cell (90 atoms, 12 k-points, cell with vacuum, 5 steps): 7 s on one H100 GPU.", "r²SCAN relaxation in a fixed cell (72 atoms, 15 k-points, cell with vacuum, 6 steps): 5.1 min on 16 vCPUs (Intel Xeon).", "r²SCAN single point, 4 runs: from 82 s (36 atoms, 308 k-points) to 2.5 min (90 atoms, 24 k-points, cell with vacuum) on 16 vCPUs (AMD EPYC), summing to 7.8 min.", "r²SCAN relaxation in a fixed cell, 3 runs (36 atoms, cell with vacuum): from 26 s (25 k-points, 4 steps) to 68 s (30 k-points, 7 steps) on 16 vCPUs (AMD EPYC), summing to 2.2 min.", "r²SCAN single point, 5 runs: from 20 s (18 atoms, 539 k-points) to 52 s (36 atoms, 63 k-points, cell with vacuum) on 16 vCPUs (AMD EPYC), summing to 3.2 min.", "Together these used 6.8 vCPU-hours and 7 s of an H100.", "These runs were for 5 cuts of its faces together."]}}